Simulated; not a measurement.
{"formula": "C11H9NO2Se", "space_group": "P-1", "property": "orbital make-up of the electronic states", "method": {"name": "r²SCAN+rVV10, with Löwdin's projections of the states", "program": "our DFT code", "known_error": "In our tests on 61 crystals, our DFT code and VASP agreed within 0.05 eV on a centre and 1 point on a share nine times in ten, but another choice of orbitals often changes a share by 10 to 60% of itself, and typically moves a centre by 0.1 eV, or by 0.3 for an early metal's d and 0.7 for a metal's p."}, "notes": ["Our DFT code projects the states on free atoms' orbitals, made orthogonal by Löwdin's method, and our own script averages over energy, so counts and shares are approximate.", "A shell's centre is the mean energy of the middle 80% of its filled states, over all its element's atoms, and its marks are the means around their 10% and 90% points. Its count includes its share of the bonds, so a formally empty shell has one too.", "What a shell has below the lowest energy that is counted, as in the 2s bands of N, O and F, is left out, so its count can be short.", "Energies are from the valence-band top, and states are counted down to −12 eV. A shell may have gaps between its marks, so its centre is a mean and needn't be a level. Weight in a distant band can pull a mark far out, and the centre too.", "The shares of the highest filled and the lowest empty state are means over any states that are degenerate with them. Those within 0.3 eV can differ, since a flatter band nearby can outweigh that state.", "The rest of the states lies in shells that aren't named, such as most elements' outer s, or in no orbital, as between the atoms.", "These states are calculated without spin–orbit coupling, which would split Se 4p.", "The remaining notes are on the crystal's structure and ground state.", "In a crystal of molecules, the gap in r²SCAN+rVV10 was typically 35 to 45% narrower than by G₀W₀ in our tests."], "structure": {"cell": {"a": 6.042, "b": 7.715, "c": 11.147, "alpha": 80.52, "beta": 82.81, "gamma": 75.66}, "sites": [["C", "2i", 0.0351, 0.2598, 0.0989], ["C", "2i", 0.0924, 0.7548, 0.1264], ["C", "2i", 0.1359, 0.1764, 0.8958], ["C", "2i", 0.1977, 0.184, 0.0107], ["C", "2i", 0.1925, 0.6732, 0.9262], ["C", "2i", 0.2388, 0.6174, 0.6091], ["C", "2i", 0.2587, 0.6806, 0.0399], ["C", "2i", 0.3204, 0.7729, 0.5997], ["C", "2i", 0.3818, 0.4506, 0.6467], ["C", "2i", 0.4015, 0.5449, 0.3282], ["C", "2i", 0.4571, 0.2418, 0.3719], ["H", "2i", 0.0866, 0.2649, 0.1876], ["H", "2i", 0.0666, 0.6244, 0.5876], ["H", "2i", 0.2128, 0.905, 0.5721], ["H", "2i", 0.2618, 0.1181, 0.8264], ["H", "2i", 0.3189, 0.6166, 0.8567], ["H", "2i", 0.3733, 0.1284, 0.0326], ["H", "2i", 0.3276, 0.3253, 0.6536], ["H", "2i", 0.4362, 0.631, 0.06], ["H", "2i", 0.3886, 0.1233, 0.3762], ["O", "2i", 0.0401, 0.1955, 0.6235], ["O", "2i", 0.3385, 0.9269, 0.2627], ["N", "2i", 0.3174, 0.4012, 0.3355], ["Se", "2i", 0.1876, 0.7753, 0.2808]], "relaxed_in": "r²SCAN+rVV10", "starting_structure": "a measured one from the Crystallography Open Database"}, "values": {"filled_shells": {"C 2p": {"electrons_per_atom": 2.9, "centre_eV": -4.19, "lower_mark_eV": -9.1, "upper_mark_eV": -0.6}, "H 1s": {"electrons_per_atom": 0.7, "centre_eV": -5.25, "lower_mark_eV": -9.5, "upper_mark_eV": -2.6}, "O 2p": {"electrons_per_atom": 4.8, "centre_eV": -1.87, "lower_mark_eV": -5.2, "upper_mark_eV": -0.5}, "N 2p": {"electrons_per_atom": 3.6, "centre_eV": -3.27, "lower_mark_eV": -9.1, "upper_mark_eV": -0.2}, "Se 4p": {"electrons_per_atom": 2.0, "centre_eV": -5.43, "lower_mark_eV": -9.4, "upper_mark_eV": -3.0}}, "shares_within_0.3_eV_of_the_valence_band_top_percent": {"C 2p": 42, "N 2p": 23, "O 2p": 23, "H 1s": 3, "Se 4p": 1, "the rest": 9}, "shares_within_0.3_eV_of_the_conduction_band_bottom_percent": {"C 2p": 64, "N 2p": 19, "Se 4p": 5, "O 2p": 4, "H 1s": 1, "the rest": 8}, "shares_of_the_highest_filled_state_percent": {"N 2p": 33, "C 2p": 28, "O 2p": 23, "H 1s": 4, "Se 4p": 1, "the rest": 12}, "shares_of_the_lowest_empty_state_percent": {"C 2p": 62, "N 2p": 22, "Se 4p": 4, "O 2p": 3, "H 1s": 1, "the rest": 8}}, "ground_state": {"method": "r²SCAN+rVV10", "program": "our DFT code", "energy_above_hull_meV_per_atom": 368, "magnetic_order": "none"}, "run_times": {"this_property": ["Our DFT code, r²SCAN+rVV10 single point with density of states (48 atoms, 60 k-points, 400-point k-mesh for the density of states): 2.5 min on 16 vCPUs (Intel Xeon)."]}}